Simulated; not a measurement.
{"formula": "MgTi2O4", "space_group": "P1", "property": "relaxed structure and formation energy", "method": {"name": "r²SCAN+U (U = 1.4 eV on Ti)", "program": "dft", "known_error": "On oxides and halides with a U in our tests, it missed measured formation enthalpies by 0.03 eV per atom and volumes by 1% on average. Its competing phases and elements may have used any of our builds. Put on one zero, their energies agreed within 0.13 meV per atom in nine of ten, but about one magnetic run in fifty ended in another state."}, "notes": ["A learned potential took the relaxation's first steps, and DFT finished it. No distortion of lower symmetry was looked for, except any that an order of spins or orbitals brings, so the crystal may be unstable against one.", "The hull is built from a list of measured and predicted phases of these elements, in the same method. Most of those were relaxed by a learned potential and then loosely by DFT, which in a few left the potential's cell as it was.", "The energies of the metals with a U, and of O₂, F₂ and Cl₂, each have a shift that is fitted to measured formation enthalpies.", "A label such as Mg1 counts that element's sites, in the structure's order.", "The formation energy is relative to hcp Mg, Ti's fitted energy and O₂'s fitted energy.", "In our tests on six oxides and oxyhalides of Ti or V with one d electron, the gap in r²SCAN with a U was 0.1 to 0.7 eV too narrow in three, but about 0.8 too wide in the three whose measured gaps are only 0.1 to 0.2 eV.", "r²SCAN+U can choose the wrong magnetic order, or give one to a crystal that really has none.", "A U can give moments to a compound with one d electron that really has none, as it does the metal SrVO₃, and VO₂, whose ions really pair.", "With a U, an order of the d orbitals can distort a crystal far more than it really does."], "caution": "Some of these results are doubtful; see the notes after them.", "structure": {"cell": {"a": 6.029, "b": 6.053, "c": 14.862, "alpha": 89.86, "beta": 89.87, "gamma": 60.17}, "sites": [["Mg", "1a", 0, 0, 0], ["Mg", "1a", 0.0014, 0.9959, 0.754], ["Mg", "1a", 0.3348, 0.3259, 0.7114], ["Mg", "1a", 0.3392, 0.3273, 0.0853], ["Mg", "1a", 0.3438, 0.3231, 0.3349], ["Mg", "1a", 0.6748, 0.656, 0.4166], ["Ti", "1a", 0.0061, 0.4982, 0.8756], ["Ti", "1a", 0.0121, 0.9879, 0.3756], ["Ti", "1a", 0.171, 0.1587, 0.5437], ["Ti", "1a", 0.1707, 0.6582, 0.5425], ["Ti", "1a", 0.334, 0.8276, 0.2112], ["Ti", "1a", 0.4959, 0.4957, 0.875], ["Ti", "1a", 0.497, 0.0035, 0.8769], ["Ti", "1a", 0.6651, 0.6681, 0.0433], ["Ti", "1a", 0.671, 0.6558, 0.668], ["Ti", "1a", 0.6733, 0.155, 0.5423], ["Ti", "1a", 0.84, 0.3315, 0.2078], ["Ti", "1a", 0.8438, 0.8254, 0.21], ["O", "1a", 0.0129, 0.9755, 0.618], ["O", "1a", 0.02, 0.4804, 0.6237], ["O", "1a", 0.1637, 0.6757, 0.2922], ["O", "1a", 0.1682, 0.6398, 0.7966], ["O", "1a", 0.1742, 0.1394, 0.2876], ["O", "1a", 0.1872, 0.1657, 0.7991], ["O", "1a", 0.3139, 0.8395, 0.4588], ["O", "1a", 0.3324, 0.3383, 0.4687], ["O", "1a", 0.3331, 0.3315, 0.9538], ["O", "1a", 0.3572, 0.8091, 0.9548], ["O", "1a", 0.4852, 0.0115, 0.6234], ["O", "1a", 0.5062, 0.5147, 0.1326], ["O", "1a", 0.5066, 0.4671, 0.6204], ["O", "1a", 0.5176, 0.9657, 0.1258], ["O", "1a", 0.6448, 0.1888, 0.7981], ["O", "1a", 0.6643, 0.6689, 0.7972], ["O", "1a", 0.6794, 0.6671, 0.2838], ["O", "1a", 0.7071, 0.156, 0.2924], ["O", "1a", 0.8136, 0.8304, 0.9545], ["O", "1a", 0.8237, 0.3659, 0.9588], ["O", "1a", 0.8378, 0.8476, 0.4646], ["O", "1a", 0.86, 0.3023, 0.4643], ["O", "1a", 0.983, 0.4973, 0.1316], ["O", "1a", 0.9944, 0.9914, 0.1347]], "relaxed_in": "r²SCAN+U (U = 1.4 eV on Ti)", "before_relaxation": {"source": "a calculated one from the Alexandria database", "space_group": "P3m1", "cell": {"a": 6.005, "c": 14.926}, "sites": [["Mg", "1a", 0, 0, 0], ["Mg", "1a", 0, 0, 0.2588], ["Mg", "1a", 0, 0, 0.6275], ["Mg", "1b", "1/3", "2/3", 0.6742], ["Mg", "1b", "1/3", "2/3", 0.9165], ["Mg", "1c", "2/3", "1/3", 0.3247], ["Ti", "1b", "1/3", "2/3", 0.3054], ["Ti", "1c", "2/3", "1/3", 0.5761], ["Ti", "1c", "2/3", "1/3", 0.9658], ["Ti", "3d", 0.1802, 0.8198, 0.4558], ["Ti", "3d", 0.4924, 0.5076, 0.129], ["Ti", "3d", 0.8285, 0.1715, 0.7928], ["O", "1a", 0, 0, 0.3914], ["O", "1a", 0, 0, 0.8668], ["O", "1b", "1/3", "2/3", 0.0475], ["O", "1b", "1/3", "2/3", 0.5421], ["O", "1c", "2/3", "1/3", 0.1951], ["O", "1c", "2/3", "1/3", 0.7052], ["O", "3d", 0.1546, 0.8454, 0.7189], ["O", "3d", 0.1777, 0.8223, 0.21], ["O", "3d", 0.4982, 0.5018, 0.3776], ["O", "3d", 0.514, 0.486, 0.8764], ["O", "3d", 0.8212, 0.1788, 0.0478], ["O", "3d", 0.8398, 0.1602, 0.5402]]}}, "values": {"formation_energy_eV_per_atom": -3.117, "energy_above_hull_meV_per_atom": 13, "band_gap_eV": 0.63, "gap_is_direct": false, "least_direct_gap_eV": 0.79, "density_g_per_cm3": 3.9, "volume_Å3_per_atom": 11.2, "magnetic_order": "ferromagnetic", "kind_of_order_is_decided_in_this_method": false, "net_moment_μB_per_formula_unit": 2.0, "dimensions_of_bonding": 3, "is_polar": true, "nearest_neighbours_Å": {"Ti–O": 1.92, "Mg–O": 1.95}, "neighbours": {"Mg1, Mg2, Mg4, Mg5 and Mg6": "4 O at 1.95 to 2.02 Å [MgO₄ tetrahedron, angles 106 to 112°]", "Mg3": "6 O at 2.07 to 2.12 Å [MgO₆ octahedron, angles 84 to 97°]", "Ti1, Ti2, Ti3, Ti4, Ti5, Ti6, Ti7, Ti8, Ti10, Ti11 and Ti12": "6 O at 1.97 to 2.13 Å [TiO₆ octahedron, angles 83 to 97°]", "Ti9": "4 O (1 at 1.92, 1 at 1.94 and 2 at 1.98 Å) [TiO₄ tetrahedron]", "O1, O3, O5, O7, O8, O9, O10, O12, O14, O17, O18, O19, O20, O21, O22, O23 and O24": "3 Ti at 1.97 to 2.13 Å and 1 Mg at 1.95 to 2.02 Å", "O2, O11 and O13": "3 Ti at 1.94 to 2.11 Å and 1 Mg at 2.10 to 2.12 Å", "O4, O6 and O15": "2 Ti at 1.97 to 2.10 Å and 2 Mg at 1.97 to 2.08 Å", "O16": "4 Ti (1 at 1.92, 2 at 2.12 and 1 at 2.13 Å)"}, "shortest_distances_of_other_pairs_Å": {"Ti–Ti": 2.95, "Mg–Ti": 2.98, "Mg–Mg": 3.52}, "lowest_mixture_of_other_formulas": [{"formula": "Ti2O3", "space_group": "Immm", "share_of_atoms": 0.714, "formation_energy_eV_per_atom": -3.146, "structure_is_from": "OQMD"}, {"formula": "MgO", "space_group": "Fm-3m", "share_of_atoms": 0.286, "formation_energy_eV_per_atom": -3.047, "structure_is_from": "the Materials Project"}], "energy_above_that_mixture_meV_per_atom": 1}, "measured": ["Measured on MgTi2O4 (spinel, Fd-3m): density 4.05 g/cm³ (pycnometry)."], "notes_on_the_results": {"notes": ["The crystal's relaxation began in space group P3m1 with 42 atoms in the primitive cell, and didn't keep that symmetry.", "Through their 4 O, Mg1 and Mg4 to Mg6 each share corners with 12 Ti. Through its 4 O, Mg2 shares corners with 3 Mg (Mg–O–Mg 121 to 124°) and 9 Ti. Through its 6 O, Mg3 shares edges with 6 Ti, and corners with 3 Mg (Mg–O–Mg 121 to 124°) and 3 Ti. Through its 4 to 6 O, each Ti shares edges with 0 to 1 Mg and 0 to 6 Ti, and corners with 3 to 6 Mg and 0 to 9 Ti (Ti–O–Ti 120 to 126°).", "The crystal lies 13 meV per atom above another structure of this formula, one from the Materials Project in space group P4_1. That structure has a formation energy of −3.130 eV per atom and 11.2 Å³ per atom, and is listed with 28 atoms in its primitive cell. On its own mesh of k-points, that structure's gap is 1.3 eV in r²SCAN+U (a full calculation may find another magnetic order, and a gap that differs by about 1 eV).", "The magnetic order is undecided, since the runs disagree on how the lowest states rank.", "The magnetic order is in doubt, since the runs that ranked the orders may have filled the orbitals differently.", "Occupations of the d shells' natural orbitals, out of 1 for each spin, with U = 1.4 eV on Ti: Ti2, majority 0.92, 0.25, 0.21, 0.15, 0.13 and minority 0.22, 0.20, 0.10 × 2, 0.08; Ti9, majority 0.95, 0.22, 0.21, 0.16, 0.14 and minority 0.17, 0.16, 0.14, 0.10, 0.08; Ti8, majority 0.94, 0.25, 0.20, 0.13, 0.12 and minority 0.23, 0.20, 0.10 × 2, 0.07; Ti3, majority 0.94, 0.25, 0.21, 0.15, 0.13 and minority 0.22, 0.20, 0.10 × 2, 0.07. Other sites are left out.", "The electrons with a U may settle in several states, and this is the lowest that a search found in this cell. The orbitals with a U have less symmetry than the starting structure, and the atoms were free to follow.", "The band gap is indirect, from the zone-boundary point k = (0, 0.5, 0.5) to the zone-boundary point k = (0, 0, 0.5). Both edges of the gap belong to the majority spin. The least direct gap within one spin lies at the zone-boundary point k = (0.5, 0.5, 0.5). Here k is in the reciprocal axes of the conventional cell."]}, "run_times": {"relaxation_and_ground_state": ["The learned potential PET-MAD, first guess at the structure, which DFT may not use (42 atoms): 18 s on 4 vCPUs (AMD EPYC).", "r²SCAN+U single point, 48 runs (spin-polarised): from 37 s (42 atoms, 36 k-points) to 24 min (84 atoms, 20 k-points, light settings) on 16 vCPUs, summing to 5.7 h.", "r²SCAN+U single point, 14 runs (spin-polarised): from 9.7 min (84 atoms, 25 k-points, light settings) to 81 min (84 atoms, 48 k-points) on 32 vCPUs (Intel Xeon), summing to 5.4 h.", "r²SCAN+U search for the lowest filling of the orbitals (42 atoms, 9 k-points, spin-polarised, light settings): 72 min on 4 vCPUs (Intel Xeon).", "r²SCAN+U search for the lowest filling of the orbitals, 2 runs (42 atoms, 9 k-points, spin-polarised, light settings): 1.7 to 13 min each on 16 vCPUs (Intel Xeon).", "r²SCAN+U single point, 15 runs: from 23 s (42 atoms, 12 k-points, spin-polarised, light settings) to 12 min (84 atoms, 25 k-points, spin-polarised, light settings) on 16 vCPUs, summing to 65 min.", "r²SCAN+U relaxation, 3 runs (42 atoms, spin-polarised): from 10 min (40 k-points, 7 steps) to 16 min (50 k-points, 19 steps) on 16 vCPUs (Intel Xeon), summing to 41 min.", "r²SCAN+U relaxation, 6 runs (spin-polarised): from 22 min (42 atoms, 40 k-points, 6 steps) to 2.3 h (42 atoms, 96 k-points, 16 steps) on 16 vCPUs, summing to 6.1 h.", "r²SCAN+U relaxation, 6 runs (spin-polarised): from 27 min (42 atoms, 40 k-points, 6 steps) to 3.7 h (84 atoms, 25 k-points, 9 steps) on 32 vCPUs (Intel Xeon), summing to 8.6 h.", "r²SCAN+U single point, with its SCF unconverged, 7 runs (spin-polarised): from 11 min to 27 min (both of those: 84 atoms, 25 k-points, light settings) on 16 vCPUs, summing to 2.3 h.", "r²SCAN+U single point with band energies, 2 runs (42 atoms, 96 k-points, spin-polarised): 4.3 min (bands at 51 k-points) and 7.8 min (bands at 184 k-points) on 16 vCPUs (Intel Xeon).", "Together these used 715 vCPU-hours."]}}